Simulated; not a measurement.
{"property": "hyperfine couplings of a paramagnetic defect, as ESR and ENDOR would see them", "host": "germanium", "formula": "Ge", "defect": "Hg on a site of Ge", "symbol": "Hg_Ge", "charge": -1, "spin_S": "1/2", "method": "Every coupling is calculated by DFT, and not measured, in the plane-wave PAW program VASP 6.6.1 (a patched build), with the tensors as in Szász, Hornos, Marsman and Gali (Phys. Rev. B 88, 075202). Each is under its method's name: the screened hybrid HSE06; DD-PBE0, an unscreened hybrid with a share of 1/ε∞ = 0.065 of exact exchange (with ε∞ from HSE06 in our DFT code); the meta-GGA r²SCAN; or the GGA PBEsol. With less exact exchange a trapped carrier tends to spread further. The cell has 216 sites, on the measured lattice (at 298 K, doi:10.1107/S0021889875010965), with one mean-value k-point, a cutoff of 400 eV and the PAW files Ge_GW and Hg. The starting structure and the spin came from an earlier search over sites, shapes and spins, in r²SCAN and HSE06 in our DFT code. HSE06 relaxed it at that spin, aiming at forces under 0.05 eV/Å. Each method was then made self-consistent at that one structure and spin, from HSE06's orbitals. To show the one k-point's error, which is probably smaller in the hybrids, PBEsol was also run on a 2×2×2 Monkhorst–Pack mesh. It leaves out the frozen core's polarisation at Ge and Hg. No quadrupole coupling is given for Ge, as the field gradient there depends too much on the PAW file or on spin–orbit coupling. The calculation is scalar-relativistic, with no spin–orbit coupling, and so has no g shift and no orbital term. It has no vibrations either. Nuclear spins, moments and abundances are from EasySpin's table, after Stone (IAEA INDC(NDS)-0658 and 0650).", "lab_check": "For nuclei other than transition-metal guests' own, the method passed its check against 73 measured couplings of 45 centres: HSE06's median error in a coupling's size was 7%, with 65 within 30%. DD-PBE0's was 7%, r²SCAN's 10% and PBEsol's 19%. HSE06's median error in 16 measured quadrupole couplings' sizes was 8%, and 58 of 71 centres had the point group of their source's model. Signs weren't checked, and many of the measured values were read from abstracts or from others' tables. Another 8 measured centres have no finished calculation.", "known_error": "In tests in HSE06 on a few centres, the largest coupling of the atom with the most spin changed by up to 7% in a cell twice as large (5 centres, in SiC, AlN, Si₃N₄ and HfO₂), by up to 3% with a higher cutoff and finer grids (9 centres), and by under 1% when relaxed further (10). In the first two of those tests, weaker couplings changed by up to 11% and 6%. All of those were at the Γ point. For five more centres in smaller cells of InGaZnO₄, In₂O₃ and ZnO, three of them at a mean-value point, the higher cutoff and finer grids changed none by over 4%. In narrower gaps the spin reaches further, and the errors are larger: for Se⁺ in Si, in PBEsol, 512 sites on a mesh changed the nearest Si's coupling by about 20%, and a weaker one by over a factor of two. Each PAW file was tested on a few small radicals or free ions, against all-electron X2C in PySCF in the same functional, with the coupling's operator by our own code. Each isotope below has VASP's error in a for the worst test with s-like spin, and for the worst with pure p or d spin, whose a comes from polarisation alone, where there was such a test. Those errors are percentages of the all-electron HSE06 value, and a positive one lies on the side away from zero. With p or d spin, much of r²SCAN's and PBEsol's difference from HSE06 in a is this error in the core's treatment, so b and the atoms' spins compare the functionals more fairly. The field gradients weren't tested in that way. Quadrupole couplings of B, Zn, Ga, Ge and In may be somewhat off. Searching 47 defects again, with three times the random moves, found a state that was over 0.1 eV lower at 5 of their 154 stable charges (3%), all in oxides.", "definitions": "Couplings are for H = S·A·I, with the state's whole spin S, and include the sign of the isotope's magnetic moment. The isotropic part a is the contact term. The axial part b is half of the dipolar principal value of largest size, so an axial tensor has a + 2b along its axis and a − b across it. At g = 2, 28.0 MHz splits a line by 1 mT. Vzz is the electric field gradient's principal value of largest size, and η is |Vxx − Vyy|/|Vzz|. In the methods other than HSE06, b and Vzz are from the principal values whose axes lie nearest to HSE06's. An atom's spin is the net spin, in electrons, of all the space that is nearer to it than to any other atom, so a vacancy's is shared among its neighbours. The parts by angular momentum are those within its PAW sphere, which misses much of a diffuse orbital and can take in some of a neighbour's. Places are in Å from the defect's middle. They and the axes are in the Cartesian frame of the primitive cell below. A small v is a vacancy.", "notes": ["In HSE06 17% of the net spin lies on the half of the cell's atoms that are furthest from the defect and from its main spins, so its couplings probably depend on the cell's size.", "In PBEsol on the mesh a level is partly filled, or a filled one lies above an empty one, so there the state isn't a gapped ground state at this spin.", "In PBEsol the largest coupling of the atom with the most spin differs between the one k-point and the mesh by 24% of the larger, so the other methods' values may be rough too.", "The a of Hg is rough here, as it leaves out the core's polarisation. VASP's term for that is 19% of it in PBEsol."], "structure_in_HSE06": {"in_words": "One Hg lies on a 4-fold site of Ge, with 4 Ge at 2.50 to 2.59 Å.", "atoms_as_element_x_y_z_spin": ["Hg 0.00 0.00 0.00 0.10", "Ge 1.41 1.42 -1.50 0.00", "Ge 1.41 -1.53 1.40 0.04", "Ge -1.55 1.42 1.39 0.04", "Ge -1.52 -1.49 -1.47 0.21"]}, "spin_on_all_atoms_by_element": {"HSE06": {"Ge": 0.9, "Hg": 0.1}, "DD-PBE0": {"Ge": 0.92, "Hg": 0.08}, "r²SCAN": {"Ge": 0.91, "Hg": 0.09}, "PBEsol": {"Ge": 0.93, "Hg": 0.07}, "PBEsol on the mesh": {"Ge": 0.93, "Hg": 0.07}}, "isotopes": {"¹⁹⁹Hg": {"I": "1/2", "γ/2π_MHz/T": 7.712, "natural_abundance_percent": 16.87, "tests_on_radicals": {"with s-like spin": {"all_electron_a_in_HSE06_MHz": 6331, "VASP's_error_percent": {"HSE06": 7, "r²SCAN": 8, "PBEsol": 13}}, "VASP's_error_in_b_in_HSE06_percent": 9}}, "⁷³Ge": {"I": "9/2", "γ/2π_MHz/T": -1.49, "Q_barn": -0.19, "natural_abundance_percent": 7.73, "tests_on_radicals": {"with s-like spin": {"all_electron_a_in_HSE06_MHz": -209, "VASP's_error_percent": {"HSE06": 1, "r²SCAN": -2, "PBEsol": 1}}, "with pure p spin": {"all_electron_a_in_HSE06_MHz": -60.2, "VASP's_error_percent": {"HSE06": -3, "r²SCAN": -14, "PBEsol": 0}}, "VASP's_error_in_b_in_HSE06_percent": 1}}}, "about_the_shells": "No symmetry was imposed on the runs. The approximate point group has those of the crystal's operations that keep the nearby atoms within 0.07 Å (0.2 Å in a flexible network, if its bonds match), and the main spins and their couplings within 15%, in HSE06 or on a mesh if one was run. Spins and tensors are averaged over it, since the supercell and its k-point often have less symmetry than the defect. Where they split like nuclei by more than that, the group found is too low. A shell is the nuclei of one element that lie about as far from the defect's middle and whose principal values match within about 5% of the largest, by symmetry or by chance. Its values are their mean, and its place, neighbours and axis are those of one of them. Only the defect's own atoms, those with the most spin and the most strongly coupled are given, and none that lies nearly as close to the defect's image in the next cell. The values are for one frozen structure, whose spin can be gathered on fewer atoms than ESR finds. A real centre that hops or tunnels between like distortions shows their average, and one on another of the host's sites may differ.", "approximate_point_group": "Cs", "shells": [{"nucleus": "¹⁹⁹Hg", "count": 1, "role": "the defect's own", "place_Å": "0.00 0.00 0.00", "from_the_nearest_atom_with_the_most_spin_Å": 2.59, "neighbours": "4 Ge at 2.50 to 2.59 Å", "spin_on_each_atom": {"HSE06": 0.103, "DD-PBE0": 0.083, "r²SCAN": 0.091, "PBEsol": 0.071, "PBEsol on the mesh": 0.071}, "spin_in_its_sphere_in_HSE06": {"s": -0.003, "p": 0.053, "d": 0.016}, "isotropic_a_MHz": {"HSE06": -336, "DD-PBE0": -166, "r²SCAN": -321, "PBEsol": -71.7, "PBEsol on the mesh": -78.8}, "axial_b_MHz": {"HSE06": 120, "DD-PBE0": 92.7, "r²SCAN": 106, "PBEsol": 77.3, "PBEsol on the mesh": 46.9}, "principal_values_in_HSE06_MHz": [-462, -450, -96.4], "axis_of_b_in_HSE06": "0.46 0.46 0.76"}, {"nucleus": "⁷³Ge", "count": 1, "role": "the one with the most spin in HSE06", "place_Å": "-1.52 -1.49 -1.47", "neighbours": "3 Ge at 2.42 to 2.44 Å and 1 Hg at 2.59 Å", "spin_on_each_atom": {"HSE06": 0.214, "DD-PBE0": 0.159, "r²SCAN": 0.186, "PBEsol": 0.129, "PBEsol on the mesh": 0.103}, "spin_in_its_sphere_in_HSE06": {"s": 0.014, "p": 0.116, "d": 0.001}, "isotropic_a_MHz": {"HSE06": -39.1, "DD-PBE0": -28.3, "r²SCAN": -33.6, "PBEsol": -24.9, "PBEsol on the mesh": -18.7}, "axial_b_MHz": {"HSE06": -12.3, "DD-PBE0": -9.02, "r²SCAN": -10.8, "PBEsol": -7.24}, "principal_values_in_HSE06_MHz": [-63.7, -27.0, -26.7], "axis_of_b_in_HSE06": "0.55 0.55 0.63"}, {"nucleus": "⁷³Ge", "count": 2, "place_Å": "1.41 -1.53 1.40", "from_the_nearest_atom_with_the_most_spin_Å": 4.1, "neighbours": "3 Ge at 2.42 to 2.45 Å and 1 Hg at 2.51 Å", "spin_on_each_atom": {"HSE06": 0.043, "DD-PBE0": 0.037, "r²SCAN": 0.038, "PBEsol": 0.032, "PBEsol on the mesh": 0.03}, "spin_in_its_sphere_in_HSE06": {"s": 0.002, "p": 0.022, "d": 0.002}, "isotropic_a_MHz": {"HSE06": -5.4, "DD-PBE0": -4.23, "r²SCAN": -5.47, "PBEsol": -4.0, "PBEsol on the mesh": -3.28}, "axial_b_MHz": {"HSE06": -2.45, "DD-PBE0": -2.04, "r²SCAN": -2.24, "PBEsol": -1.76, "PBEsol on the mesh": -1.37}, "principal_values_in_HSE06_MHz": [-10.3, -3.14, -2.76], "axis_of_b_in_HSE06": "0.62 -0.27 0.73"}, {"nucleus": "⁷³Ge", "count": 2, "place_Å": "-4.29 -1.44 -4.28", "from_the_nearest_atom_with_the_most_spin_Å": 3.94, "neighbours": "4 Ge at 2.45 Å", "spin_on_each_atom": {"HSE06": 0.033, "DD-PBE0": 0.03, "r²SCAN": 0.032, "PBEsol": 0.027, "PBEsol on the mesh": 0.021}, "spin_in_its_sphere_in_HSE06": {"s": 0.002, "p": 0.019, "d": 0.001}, "isotropic_a_MHz": {"HSE06": -5.54, "DD-PBE0": -4.59, "r²SCAN": -6.43, "PBEsol": -4.71, "PBEsol on the mesh": -3.55}, "axial_b_MHz": {"HSE06": -2.2, "DD-PBE0": -1.92, "r²SCAN": -2.1, "PBEsol": -1.72, "PBEsol on the mesh": -1.21}, "principal_values_in_HSE06_MHz": [-9.95, -3.43, -3.23], "axis_of_b_in_HSE06": "0.57 0.48 0.66"}, {"nucleus": "⁷³Ge", "count": 2, "place_Å": "2.79 -0.07 2.79", "from_the_nearest_atom_with_the_most_spin_Å": 6.23, "neighbours": "4 Ge at 2.44 to 2.46 Å", "spin_on_each_atom": {"HSE06": 0.031, "DD-PBE0": 0.028, "r²SCAN": 0.029, "PBEsol": 0.026, "PBEsol on the mesh": 0.019}, "spin_in_its_sphere_in_HSE06": {"s": 0.002, "p": 0.018, "d": 0.001}, "isotropic_a_MHz": {"HSE06": -4.93, "DD-PBE0": -4.05, "r²SCAN": -5.71, "PBEsol": -4.1, "PBEsol on the mesh": -3.0}, "axial_b_MHz": {"HSE06": -1.96, "DD-PBE0": -1.74, "r²SCAN": -1.86, "PBEsol": -1.58, "PBEsol on the mesh": -1.04}, "principal_values_in_HSE06_MHz": [-8.84, -3.08, -2.86], "axis_of_b_in_HSE06": "0.55 0.47 0.69"}, {"nucleus": "⁷³Ge", "count": 1, "place_Å": "-4.30 -4.29 -1.44", "from_the_nearest_atom_with_the_most_spin_Å": 3.94, "neighbours": "4 Ge at 2.44 to 2.45 Å", "spin_on_each_atom": {"HSE06": 0.025, "DD-PBE0": 0.021, "r²SCAN": 0.023, "PBEsol": 0.019, "PBEsol on the mesh": 0.018}, "spin_in_its_sphere_in_HSE06": {"s": 0.002, "p": 0.014, "d": 0.001}, "isotropic_a_MHz": {"HSE06": -4.68, "DD-PBE0": -3.66, "r²SCAN": -5.02, "PBEsol": -3.5, "PBEsol on the mesh": -2.82}, "axial_b_MHz": {"HSE06": -1.6, "DD-PBE0": -1.38, "r²SCAN": -1.53, "PBEsol": -1.23, "PBEsol on the mesh": -1.08}, "principal_values_in_HSE06_MHz": [-7.88, -3.11, -3.04], "axis_of_b_in_HSE06": "0.54 0.54 0.64"}, {"nucleus": "⁷³Ge", "count": 1, "caution": "Some of these results are doubtful; see the notes after them.", "place_Å": "1.41 1.42 -1.50", "from_the_nearest_atom_with_the_most_spin_Å": 4.13, "neighbours": "3 Ge at 2.42 to 2.43 Å and 1 Hg at 2.50 Å", "spin_on_each_atom": {"HSE06": 0.004, "DD-PBE0": 0.005, "r²SCAN": 0.003, "PBEsol": 0.007, "PBEsol on the mesh": 0.032}, "spin_in_its_sphere_in_HSE06": {"s": -0.001, "d": 0.002}, "isotropic_a_MHz": {"HSE06": 5.36, "DD-PBE0": 3.46, "r²SCAN": 3.95, "PBEsol": 2.42, "PBEsol on the mesh": -2.66}, "axial_b_MHz": {"HSE06": -0.29, "DD-PBE0": -0.31, "r²SCAN": -0.31, "PBEsol": -0.32, "PBEsol on the mesh": 0.5}, "principal_values_in_HSE06_MHz": [5.78, 5.51, 4.78], "axis_of_b_in_HSE06": "0.58 0.58 0.57", "notes_on_the_results": {"caution": ["Between the one k-point and the mesh, PBEsol differs by over a third in this shell's largest hyperfine coupling, so every method is rough there."]}}, {"nucleus": "⁷³Ge", "count": 1, "place_Å": "2.81 2.81 -0.06", "from_the_nearest_atom_with_the_most_spin_Å": 6.26, "neighbours": "4 Ge at 2.43 to 2.46 Å", "spin_on_each_atom": {"HSE06": 0.016, "DD-PBE0": 0.015, "r²SCAN": 0.016, "PBEsol": 0.014, "PBEsol on the mesh": 0.016}, "spin_in_its_sphere_in_HSE06": {"s": 0.001, "p": 0.01}, "isotropic_a_MHz": {"HSE06": -2.92, "DD-PBE0": -2.4, "r²SCAN": -3.28, "PBEsol": -2.57, "PBEsol on the mesh": -1.92}, "axial_b_MHz": {"HSE06": -1.08, "DD-PBE0": -0.98, "r²SCAN": -1.07, "PBEsol": -0.91, "PBEsol on the mesh": -0.83}, "principal_values_in_HSE06_MHz": [-5.08, -1.85, -1.83], "axis_of_b_in_HSE06": "0.50 0.50 0.71"}], "agreement_between_methods": {"about": "Each is against HSE06. The overlap is 1 − Σ|s − s′|/Σ(|s| + |s′|) over all atoms, and is 1 where their spins are the same. The counts and the mean are over the shells above that have a principal value of 5 MHz or more in HSE06, and the mean is of the changes' sizes, in the principal value whose axis lies nearest to that of HSE06's largest.", "DD-PBE0": {"overlap_of_the_atoms'_spins": 0.88, "shells_with_the_same_sign_of_a": "8 of 8", "same_strongest_shell": true, "mean_change_in_the_largest_principal_value_percent": 23}, "r²SCAN": {"overlap_of_the_atoms'_spins": 0.93, "shells_with_the_same_sign_of_a": "8 of 8", "same_strongest_shell": true, "mean_change_in_the_largest_principal_value_percent": 9}, "PBEsol": {"overlap_of_the_atoms'_spins": 0.82, "shells_with_the_same_sign_of_a": "8 of 8", "same_strongest_shell": true, "mean_change_in_the_largest_principal_value_percent": 32}}, "host_crystal": {"space_group": "Fd-3m", "primitive_cell_Å": ["0.0000 2.8289 -2.8289", "-2.8285 -2.8288 0.0000", "0.0000 2.8289 2.8289"], "supercell_matrix": [[3, 6, 3], [3, 0, 3], [3, 0, -3]], "nearest_image_Å": 17}, "run_times": ["a rough start in PBEsol or PBEsol+U, an HSE06 relaxation, and the couplings in HSE06 and then in the three other methods, and in PBEsol on a mesh, in VASP (216 atoms): 11,873 s on 32 vCPUs (AMD EPYC)."]}